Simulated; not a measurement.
{"formula": "Rb2FeIF6", "space_group": "I4/mmm", "property": "magnetocrystalline anisotropy and orbital moments", "method": {"name": "r²SCAN with spin–orbit coupling, in the projected form, by second variation", "program": "dft", "known_error": "On insulators with first-row d³ or high-spin d⁵ ions in our tests, it missed the measured anisotropy by up to 0.35 meV per magnetic atom. On eight of those in the DFT code, second variation missed by up to 0.13 meV, which was half of that crystal's measured value, and gave the wrong sign for one with a tiny anisotropy. r²SCAN has no unique form for spins that can tilt. On 60 random magnets with small cells, in the DFT code but with older PAW data and coarser k-meshes, the spin–orbit part in its multicollinear form, which we trust less, differed from the projected form's by a median of 21%, and had the other sign for 6. In the projected form, second variation came within 10% of self-consistent runs for 56 of the 58 of those that had both."}, "notes": ["In the calculated order, spins are opposed in half of the Fe–Fe pairs at 6.50 Å and in half at 7.10 Å. The real crystal's pattern can be another.", "None of the insulators with first-row d³ or high-spin d⁵ ions that we set against measurement had a measured anisotropy over 0.3 meV per magnetic atom. Where the calculated one was larger, PBE and r²SCAN have differed by as much as a factor of two or three.", "The anisotropy is for 0 K, and includes the dipolar energy. We haven't tested the orbital moments against measurements.", "An element's sites are numbered as they come in the structure.", "The remaining notes are on the crystal's structure and ground state.", "In our tests on five chlorides and bromides, the gap in r²SCAN with a U was up to 1.5 eV too narrow. We have tested no fluoride, whose gap may be several eV too narrow.", "r²SCAN+U can choose the wrong magnetic order, or give one to a crystal that really has none."], "values": {"anisotropy_constant_MJ_per_m3": -0.62, "anisotropy_energy_meV_per_magnetic_atom": -0.8, "easy_plane_at_right_angles_to": "[0 −0.03 1]", "direction_is_clear_of_the_known_error": true, "orbital_moments_μB": {"spins along [0 −0.03 1]": {"Fe": 0.009, "F1": 0.0}, "spins along a": {"Fe": 0.016, "F1": 0.003}}}, "structure": {"cell": {"a": 7.097, "c": 8.258}, "sites": [["Rb", "4d", 0, 0.5, 0.25], ["Fe", "2a", 0, 0, 0], ["I", "2b", 0, 0, 0.5], ["F", "4e", 0, 0, 0.2445], ["F", "8h", 0.1887, 0.1887, 0]], "relaxed_in": "r²SCAN+U (U = 2.5 eV on Fe)", "starting_structure": "a calculated one from the Alexandria database"}, "ground_state": {"method": "r²SCAN+U", "program": "dft", "energy_above_hull_meV_per_atom": 173, "magnetic_order": "antiferromagnetic"}, "notes_on_the_results": {"notes": ["Spin–orbit coupling is added to the collinear state by second variation. In r²SCAN the spin moments within atomic spheres are Fe ±3.94, F1 ±0.03, F2 ±0.13 μB. This calculation leaves out the U, so its moments and gap differ from the ground state's. Without spin–orbit coupling, and on a rough k-mesh, the gap is about 1.7 eV.", "The spins lie in the plane at right angles to [0 −0.03 1]. Along [0 −0.03 1] they cost 0.80 meV per magnetic atom more, so K = −0.62 MJ/m³. The order has less symmetry than the crystal, and this is for the domain whose spins are reversed by the shortest step along [1 1 −1] and kept by that along [111].", "In meV per magnetic atom, the energy along a less that along [0 −0.03 1] is made of −0.77 from spin–orbit coupling in second variation and −0.03 from the dipolar fields between the atoms (without a sample's shape). Half the change in each element's spin–orbit energy is Rb +0.00, Fe −0.50, I −0.32, F +0.08. That splits what two elements cause together equally between them, and would add up to the first part if second order were exact.", "Orbital moments are means over a site's atoms, projected on orthogonalised (Löwdin) atomic orbitals, in second variation, and positive where parallel to the atom's spin.", "The dipolar part is summed over the spin density of the run without spin–orbit coupling. It leaves out each atom's field on itself, taking an atom to be all the points that lie nearest to it. With touching spheres as the atoms, it would be −0.02 meV per magnetic atom, in place of −0.03.", "In its projected form, r²SCAN sees the spin density only along the direction that is being tested, so a tilt of the spins away from that direction has no exchange field.", "The finest k-mesh has 240 points, with a smearing of 0.05 eV. The directions are compared by their free energies at that smearing. The PAW data and the cutoff, of 627 eV, are the defaults of the DFT code."]}, "run_times": {"this_property": ["r²SCAN single point (20 atoms, 30 k-points, spin-polarised): 17 s on 4 vCPUs (Intel Xeon).", "NumPy and SciPy, dipolar sum over the spin density: 12 s on 4 vCPUs (Intel Xeon).", "r²SCAN single point with force-theorem magnetic anisotropy, continued from the converged state, 2 runs (20 atoms, 30 k-points, spin-polarised): 56 s and 2.9 min (240-point k-mesh for the non-self-consistent bands) on 4 vCPUs (Intel Xeon).", "Together these used 17 vCPU-minutes."]}}